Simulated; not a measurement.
{"series": "Responses to fields and strains: Fluorite oxides with 2 Cd on cation sites and 2 anion vacancies, in a cell of 32 formula units, stress-free", "what_changes": "the host", "about": "These values are gathered from the members' own records, and the series may have further members that aren't given here. A pair of members is compared in the methods that have both. The methods disagree on it if two put it in opposite orders, each by more than any stated margin, and it's otherwise too close to tell if one is within that margin. Signs are counted likewise. A percentage is null where the mean size is within the margin. Agreement between methods doesn't show that they're right.", "quantities": [{"quantity": "the polar phase's mean static permittivity", "methods_and_checks": ["DFT, for one domain at 0 K, from structures that the learned potential PET-MAD proposed. Each functional has its own relaxations. Against measurements, the static permittivity of stress-free cells in r²SCAN+rVV10 had errors of −31 to +145% (8 values) in HfO2 and its alloys and −11 to +27% (6 values) in ZrO2 and its alloys."], "members": [{"member": "Hf0.5Zr0.5O2", "r²SCAN+rVV10": 22.5, "r²SCAN": 23.1, "PBEsol": 23.8, "LDA": 22.6, "HSE06": 22.3}, {"member": "HfO2", "r²SCAN+rVV10": 20.5, "r²SCAN": 21.1, "PBEsol": 21.8, "LDA": 20.7, "HSE06": 20.4}, {"member": "ZrO2", "r²SCAN+rVV10": 24.5, "r²SCAN": 25.3, "PBEsol": 25.8, "LDA": 24.4, "HSE06": 24.4}], "agreement": {"margin": 0.2, "all methods": {"on_each_member's_sign": {"agree": 3, "disagree": 0}, "on_each_pair's_order": {"agree": 3, "disagree": 0}}, "r²SCAN against r²SCAN+rVV10": {"on_each_member's_sign": {"agree": 3, "disagree": 0}, "on_each_pair's_order": {"agree": 3, "disagree": 0}, "mean_difference": 0.667, "mean_absolute_difference_as_percent_of_the_mean_size": 3.0, "mean_absolute_difference_in_changes_between_members_as_percent_of_their_mean_size": 5.0}, "PBEsol against r²SCAN+rVV10": {"on_each_member's_sign": {"agree": 3, "disagree": 0}, "on_each_pair's_order": {"agree": 3, "disagree": 0}, "mean_difference": 1.3, "mean_absolute_difference_as_percent_of_the_mean_size": 5.8, "mean_absolute_difference_in_changes_between_members_as_percent_of_their_mean_size": 0.0}, "LDA against r²SCAN+rVV10": {"on_each_member's_sign": {"agree": 3, "disagree": 0}, "on_each_pair's_order": {"agree": 3, "disagree": 0}, "mean_difference": 0.0667, "mean_absolute_difference_as_percent_of_the_mean_size": 0.6, "mean_absolute_difference_in_changes_between_members_as_percent_of_their_mean_size": 7.5}, "HSE06 against r²SCAN+rVV10": {"on_each_member's_sign": {"agree": 3, "disagree": 0}, "on_each_pair's_order": {"agree": 3, "disagree": 0}, "mean_difference": -0.133, "mean_absolute_difference_as_percent_of_the_mean_size": 0.6, "mean_absolute_difference_in_changes_between_members_as_percent_of_their_mean_size": 2.5}}}, {"quantity": "the polar phase's e33, in C/m²", "methods_and_checks": ["DFT, for one domain at 0 K, from structures that the learned potential PET-MAD proposed. Each functional has its own relaxations. Signs are for an axis along the polarisation, as counted from the fluorite structure. This quantity wasn't checked against measurements in HfO2 or ZrO2."], "members": [{"member": "Hf0.5Zr0.5O2", "r²SCAN": -0.99, "PBEsol": -1.09, "LDA": -1.29, "HSE06": -0.95}, {"member": "HfO2", "r²SCAN": -1.0, "PBEsol": -1.07, "LDA": -1.22, "HSE06": -1.0}, {"member": "ZrO2", "r²SCAN": -1.05, "LDA": -1.41, "HSE06": -0.96}]}, {"quantity": "the polar phase's d33 with its plane clamped, in pm/V", "methods_and_checks": ["DFT, for one domain at 0 K, from structures that the learned potential PET-MAD proposed. Each functional has its own relaxations. Signs are for an axis along the polarisation, as counted from the fluorite structure. This quantity wasn't checked against measurements in HfO2 or ZrO2."], "members": [{"member": "Hf0.5Zr0.5O2", "r²SCAN": -2.67, "PBEsol": -3.07, "LDA": -3.49, "HSE06": -2.48}, {"member": "HfO2", "r²SCAN": -2.61, "PBEsol": -2.94, "LDA": -3.2, "HSE06": -2.56}, {"member": "ZrO2", "r²SCAN": -2.91, "PBEsol": -3.37, "LDA": -3.94, "HSE06": -2.57}]}, {"quantity": "the tetragonal phase's mean static permittivity", "methods_and_checks": ["DFT, for one domain at 0 K, from structures that the learned potential PET-MAD proposed. Each functional has its own relaxations. Against measurements, the static permittivity of stress-free cells in r²SCAN+rVV10 had errors of −31 to +145% (8 values) in HfO2 and its alloys and −11 to +27% (6 values) in ZrO2 and its alloys."], "members": [{"member": "Hf0.5Zr0.5O2", "note": "In every method the tetragonal cell has distorted with the cell's own period, and only 40 to 53% of the Hf and Zr that could have eight bonds keep them. That can halve its permittivity.", "r²SCAN+rVV10": 29.7, "r²SCAN": 30.8, "PBEsol": 32.3, "LDA": 38.5, "HSE06": 33.2}, {"member": "HfO2", "note": "In every method the tetragonal cell has distorted with the cell's own period, and only 31 to 40% of the Hf and Zr that could have eight bonds keep them. That can halve its permittivity.", "r²SCAN+rVV10": 26.4, "r²SCAN": 27.9, "PBEsol": 28.0, "LDA": 26.5, "HSE06": 27.8}, {"member": "ZrO2", "note": "In HSE06 the tetragonal cell has distorted with the cell's own period, and only 40% of the Hf and Zr that could have eight bonds keep them. That can halve its permittivity. The other methods are in a less distorted form.", "r²SCAN+rVV10": 45.3, "r²SCAN": 50.2, "PBEsol": 47.1, "LDA": 38.8, "HSE06": 39.1}], "agreement": {"margin": 0.4, "all methods": {"on_each_member's_sign": {"agree": 3, "disagree": 0}, "on_each_pair's_order": {"agree": 2, "disagree": 0, "too_close_to_tell": 1}}, "r²SCAN against r²SCAN+rVV10": {"on_each_member's_sign": {"agree": 3, "disagree": 0}, "on_each_pair's_order": {"agree": 3, "disagree": 0}, "mean_difference": 2.5, "mean_absolute_difference_as_percent_of_the_mean_size": 7.4, "mean_absolute_difference_in_changes_between_members_as_percent_of_their_mean_size": 20.1}, "PBEsol against r²SCAN+rVV10": {"on_each_member's_sign": {"agree": 3, "disagree": 0}, "on_each_pair's_order": {"agree": 3, "disagree": 0}, "mean_difference": 2.0, "mean_absolute_difference_as_percent_of_the_mean_size": 5.9, "mean_absolute_difference_in_changes_between_members_as_percent_of_their_mean_size": 5.3}, "LDA against r²SCAN+rVV10": {"on_each_member's_sign": {"agree": 3, "disagree": 0}, "on_each_pair's_order": {"agree": 2, "disagree": 0, "too_close_to_tell": 1}, "mean_difference": 0.8, "mean_absolute_difference_as_percent_of_the_mean_size": 15.2, "mean_absolute_difference_in_changes_between_members_as_percent_of_their_mean_size": 81.0}, "HSE06 against r²SCAN+rVV10": {"on_each_member's_sign": {"agree": 3, "disagree": 0}, "on_each_pair's_order": {"agree": 3, "disagree": 0}, "mean_difference": -0.433, "mean_absolute_difference_as_percent_of_the_mean_size": 10.9, "mean_absolute_difference_in_changes_between_members_as_percent_of_their_mean_size": 51.3}}}, {"quantity": "the monoclinic phase's mean static permittivity", "methods_and_checks": ["DFT, for one domain at 0 K, from structures that the learned potential PET-MAD proposed. Each functional has its own relaxations. Against measurements, the static permittivity of stress-free cells in r²SCAN+rVV10 had errors of −31 to +145% (8 values) in HfO2 and its alloys and −11 to +27% (6 values) in ZrO2 and its alloys."], "members": [{"member": "Hf0.5Zr0.5O2", "r²SCAN+rVV10": 18.0, "r²SCAN": 18.5, "PBEsol": 19.0, "LDA": 18.0, "HSE06": 17.8}, {"member": "HfO2", "r²SCAN+rVV10": 17.0, "r²SCAN": 17.4, "PBEsol": 17.9, "LDA": 17.1, "HSE06": 16.9}, {"member": "ZrO2", "r²SCAN+rVV10": 19.3, "r²SCAN": 19.8, "PBEsol": 20.2, "LDA": 19.0, "HSE06": 19.1}], "agreement": {"margin": 0.2, "all methods": {"on_each_member's_sign": {"agree": 3, "disagree": 0}, "on_each_pair's_order": {"agree": 3, "disagree": 0}}, "r²SCAN against r²SCAN+rVV10": {"on_each_member's_sign": {"agree": 3, "disagree": 0}, "on_each_pair's_order": {"agree": 3, "disagree": 0}, "mean_difference": 0.467, "mean_absolute_difference_as_percent_of_the_mean_size": 2.6, "mean_absolute_difference_in_changes_between_members_as_percent_of_their_mean_size": 4.3}, "PBEsol against r²SCAN+rVV10": {"on_each_member's_sign": {"agree": 3, "disagree": 0}, "on_each_pair's_order": {"agree": 3, "disagree": 0}, "mean_difference": 0.933, "mean_absolute_difference_as_percent_of_the_mean_size": 5.2, "mean_absolute_difference_in_changes_between_members_as_percent_of_their_mean_size": 4.3}, "LDA against r²SCAN+rVV10": {"on_each_member's_sign": {"agree": 3, "disagree": 0}, "on_each_pair's_order": {"agree": 3, "disagree": 0}, "mean_difference": -0.0667, "mean_absolute_difference_as_percent_of_the_mean_size": 0.7, "mean_absolute_difference_in_changes_between_members_as_percent_of_their_mean_size": 17.4}, "HSE06 against r²SCAN+rVV10": {"on_each_member's_sign": {"agree": 3, "disagree": 0}, "on_each_pair's_order": {"agree": 3, "disagree": 0}, "mean_difference": -0.167, "mean_absolute_difference_as_percent_of_the_mean_size": 0.9, "mean_absolute_difference_in_changes_between_members_as_percent_of_their_mean_size": 4.3}}}]}